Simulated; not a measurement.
{"material": "R-3m YOF(0001) on Fm-3m HfN(100)", "what": "A dielectric film's permittivity, and the inverse capacitance of its ideal interface, calculated in r²SCAN+rVV10", "check_against_measurements": "The interface capacitance from this method failed its check against measurements, so it is only an ideal, abrupt interface's and shouldn't be taken for a real device's. On six measured capacitors it did worse than guessing, being about 60 m²/F too low for two of amorphous Al₂O₃, for which sapphire stood in, and from 7 too low to 9 too high for the others. The permittivities were far better than guessing, but also missed the bars that were set beforehand: the static one through a few crystals with soft modes, and the electronic one narrowly.", "cell": {"method": "Both lattices are from r²SCAN+rVV10 in VASP, and the electrode is strained to fit the film. This is the pair's smallest fit, whose faces needn't be those that would grow. The learned potential PET-MAD, with D3's dispersion, relaxed 32 placings and chose the endings and how the two lie. r²SCAN+rVV10 in our DFT code then relaxed the stack to 0.01 eV/Å, within any symmetry that it nearly had, and with the electrode's last 3 Å held where that potential left it. The DFT runs have no spin. It wasn't searched for unstable modes, and nothing tests whether the two would react.", "film": {"bulk_lattice_lengths_A": [3.786, 3.786, 18.832], "atoms": 120, "thickness_between_outer_atoms_A": 23.7, "plane_at_the_interface_before_relaxing": "5 F"}, "electrode": {"bulk_lattice_lengths_A": [4.514, 4.514, 4.514], "atoms": 60, "thickness_between_outer_atoms_A": 9.2, "plane_at_the_interface_before_relaxing": "6 Hf and 6 N", "strain_in_the_plane": "+2.7% and −1.2%"}, "shortest_distance_across": "2.26 Å, from the electrode's Hf to the film's F"}, "definitions": "The permittivity is along the film's normal. For a film of thickness t, 1/C per area is t/(ε ε₀) plus this one interface's inverse capacitance, and a capacitor's other interface adds its own. t counts from where the film would begin if all its atoms had the density of its middle, and each Å by which that plane is moved into the film adds 11.29/ε m²/F. A negative value only means that the film acts thinner than t. The added oxide thickness is the same quantity in Å of SiO₂. The electrode's imperfect screening is included. A small part of that, the Fermi level's rise within its bands, was worked out from its levels outside the program. Here t counts from 1.31 Å above the electrode's highest atom. Our DFT code's own output counts t from the input's dielectric_boundary, midway between the two sides, and lacks that small part, so it prints another value.", "with_relaxed_ions": {"method": "r²SCAN+rVV10, on 4×3 k-points with 0.15 eV of Gaussian smearing. A charged sheet over the film draws in 3×10¹² holes per cm², and the values come from a straight line through the potential's change in the film. The ions relax in its field, at 0 K, with the film free along its normal and in shear but clamped in its plane. In a first attempt the gate moved an atom by 0.77 Å, so the stack was relaxed more tightly beforehand. That moved atoms up to 0.45 Å from the structure below, and for these values t counts from 1.29 Å above the highest atom under the film. Electrons were tried first, with frozen ions, and gave no value.", "program": "Our DFT code (PAW, 500 eV)", "known_error": "The permittivity was a median of 4% from measurements at room temperature, on 39 crystals, but four of the five measured above 30 came out 18 to 110% too high. The inverse capacitance failed its check, and in trials on about 40 stacks a thicker film, a tighter relaxation or an electrode's finer k-mesh moved it by up to 0.8 m²/F, but for one that then fell into another structure.", "warnings": ["Some of these results are doubtful; see the notes after them."], "errors_from_the_lines_bend_and_any_leak_alone": {"permittivity": 0.8, "inverse_capacitance_m2_per_F": 0.9}, "static_permittivity": 11.3, "inverse_interface_capacitance_m2_per_F": -0.4, "added_oxide_thickness_A": -0.1, "notes_on_the_results": {"warnings": ["The gate stack's results may be inaccurate because the permittivity varies by 7.3% near the middle of the film. Use a thicker film of one material.", "The structure below isn't a minimum, as a tighter relaxation moved atoms by up to 0.45 Å. The frozen values are from before that and the relaxed ones from after, so they differ by more than the ions' response."]}}, "with_frozen_ions": {"method": "r²SCAN+rVV10, on 4×3 k-points with 0.15 eV of Gaussian smearing. A charged sheet over the film draws in 3×10¹² holes per cm², and the values come from a straight line through the potential's change in the film. The ions are frozen. Electrons were tried first, with frozen ions, and gave no value.", "program": "Our DFT code (PAW, 500 eV)", "known_error": "The permittivity was 5% too high on average, against 36 measured crystals. This inverse capacitance wasn't compared with measurements. A k-mesh twice as fine moved it by up to 0.3 m²/F on ten electrodes. VASP repeated it within 0.5 on five of the six stacks that had a value in both codes.", "warnings": ["Some of these results are doubtful; see the notes after them."], "why_null": "The inverse capacitance's own estimated error is 1.7 m²/F.", "errors_from_the_lines_bend_and_any_leak_alone": {"permittivity": 0.1, "inverse_capacitance_m2_per_F": 2.0}, "electronic_permittivity": 3.11, "inverse_interface_capacitance_m2_per_F": null, "added_oxide_thickness_A": null, "notes_on_the_results": {"warnings": ["The gate stack's results may be inaccurate because the permittivity varies by 3.5% near the middle of the film. Use a thicker film of one material.", "The structure below isn't a minimum, as a tighter relaxation moved atoms by up to 0.45 Å. The frozen values are from before that and the relaxed ones from after, so they differ by more than the ions' response."]}}, "bulk_crystal": {"method": "The dielectric response of the film's bulk crystal in r²SCAN+rVV10, along the film's normal, at 0 K and in a fixed cell", "program": "our DFT code", "known_error": "Against measurements, the electronic value was 5% too high on average (41 crystals). The static one was a median of 5% off (43), but up to 60% too high where a mode is soft, and over three times too high in rutile.", "pressure_at_this_lattice_GPa": 0.0, "static_permittivity": 11.3, "electronic_permittivity": 3.11}, "structure": {"about": "As relaxed above. The first 120 atoms are the film's.", "cell_in_the_plane_A": [[0.0, 6.558], [-9.465, -3.279]], "symbols": "F Y O O Y F F Y O O Y F F Y O O Y F F Y O O Y F F Y O O Y F F Y O O Y F F Y O O Y F F Y O O Y F F Y O O Y F F Y O O Y F F Y O O Y F F Y O O Y F F Y O O Y F F Y O O Y F F Y O O Y F F Y O O Y F F Y O O Y F F Y O O Y F F Y O O Y F F Y O O Y F Hf N Hf N Hf N Hf N Hf N Hf N Hf N Hf N Hf N Hf N Hf N Hf N Hf N Hf N Hf N Hf N Hf N Hf N Hf N Hf N Hf N Hf N Hf N Hf N Hf N Hf N Hf N Hf N Hf N Hf N", "positions_A": "-7.63 2.16 40.98; -9.52 3.25 39.92; -5.73 1.06 39.36; -5.73 3.25 37.67; -5.73 1.06 37.11; -7.63 2.16 36.07; -5.73 1.06 34.70; -7.63 2.16 33.66; -7.63 -0.03 33.10; -7.63 2.16 31.39; -9.52 3.25 30.83; -5.73 1.06 29.79; -5.73 3.25 28.43; -5.73 1.06 27.38; -7.63 2.15 26.82; -5.73 1.06 25.11; -7.63 2.15 24.55; -7.63 -0.03 23.50; -7.63 2.15 22.14; -9.52 3.24 21.10; -5.75 1.04 20.51; -5.75 3.25 18.87; -5.74 1.03 18.23; -7.62 2.22 17.27; -3.84 2.16 40.98; -5.73 3.25 39.92; -1.95 1.06 39.36; -1.95 3.25 37.67; -1.95 1.06 37.11; -3.84 2.16 36.07; -1.95 1.06 34.70; -3.84 2.16 33.66; -3.84 -0.03 33.10; -3.84 2.16 31.39; -5.73 3.25 30.83; -1.95 1.06 29.79; -1.95 3.25 28.43; -1.95 1.06 27.38; -3.84 2.15 26.83; -1.95 1.06 25.11; -3.84 2.15 24.56; -3.84 -0.03 23.51; -3.86 2.15 22.14; -5.74 3.24 21.11; -1.95 1.06 20.56; -1.98 3.27 18.87; -1.96 1.06 18.31; -3.97 2.22 17.26; -5.73 -1.12 40.98; -7.62 -0.03 39.92; -3.84 4.34 39.36; -3.84 -0.03 37.67; -3.84 4.34 37.11; -5.73 -1.12 36.07; -3.84 4.34 34.70; -5.73 -1.12 33.66; -5.73 3.25 33.10; -5.73 -1.12 31.39; -7.63 -0.03 30.83; -3.84 4.34 29.79; -3.84 -0.03 28.43; -3.84 4.34 27.38; -5.73 -1.12 26.83; -3.84 4.34 25.11; -5.74 -1.12 24.55; -5.74 3.25 23.52; -5.74 -1.12 22.16; -7.63 -0.03 21.09; -3.85 4.35 20.57; -3.82 -0.02 18.85; -3.84 4.33 18.32; -5.56 -1.11 17.30; -9.52 -1.12 40.98; -1.95 3.25 39.92; -7.62 -2.22 39.36; -7.63 -0.03 37.67; -7.63 -2.22 37.11; -9.52 -1.12 36.07; -7.63 -2.22 34.70; -9.52 -1.12 33.66; -9.52 3.25 33.10; -0.05 2.16 31.39; -1.95 3.25 30.83; -7.63 -2.22 29.79; -7.63 -0.03 28.43; -7.63 -2.22 27.38; -9.52 -1.12 26.83; -7.63 -2.22 25.11; -9.52 -1.12 24.55; -9.52 -3.31 23.51; -9.52 -1.12 22.15; -1.94 3.25 21.11; -7.62 -2.21 20.55; -7.64 -0.06 18.77; -7.62 -2.25 18.31; -0.31 2.21 17.24; -1.95 5.43 40.98; -3.84 -0.03 39.92; -9.52 1.06 39.36; -9.52 -3.31 37.67; -0.05 4.34 37.11; -1.95 5.43 36.07; -0.05 4.34 34.70; -1.95 5.43 33.66; -1.95 3.25 33.10; -1.95 5.43 31.39; -3.84 -0.03 30.83; -9.52 1.06 29.79; -0.05 6.53 28.43; -9.52 1.06 27.38; -1.95 5.43 26.83; -0.06 4.34 25.11; -1.95 5.43 24.56; -1.96 3.24 23.51; -1.94 5.43 22.15; -3.85 -0.03 21.11; -9.51 1.06 20.52; -9.50 -3.29 18.86; -0.06 4.32 18.24; -1.80 5.50 17.26; -7.57 -0.93 6.19; -9.15 0.71 6.00; -9.15 0.71 8.35; -7.57 -0.93 8.32; -7.57 -0.92 10.57; -9.15 0.71 10.60; -9.15 0.72 12.86; -7.58 -0.95 12.78; -7.56 -0.88 14.92; -9.16 0.75 15.23; -7.57 2.35 6.19; -9.15 -2.57 6.00; -9.15 -2.57 8.35; -7.57 2.35 8.32; -7.57 2.34 10.57; -9.15 -2.57 10.59; -9.16 -2.57 12.83; -7.57 2.37 12.81; -7.58 2.35 15.01; -9.14 -2.59 15.10; -1.26 2.35 6.19; -2.84 3.99 6.00; -2.84 3.99 8.35; -1.26 2.35 8.32; -1.27 2.35 10.57; -2.84 3.99 10.60; -2.83 3.99 12.86; -1.27 2.34 12.81; -1.19 2.36 14.99; -2.87 3.99 15.16; -1.26 5.63 6.19; -2.84 0.71 6.00; -2.84 0.71 8.35; -1.26 5.63 8.32; -1.26 5.63 10.57; -2.84 0.71 10.60; -2.85 0.72 12.86; -1.27 5.64 12.82; -1.31 5.63 15.01; -2.81 0.72 15.17; -4.42 2.35 6.19; -6.00 3.99 6.00; -6.00 3.99 8.35; -4.42 2.35 8.32; -4.42 2.35 10.57; -6.00 3.99 10.59; -5.99 3.98 12.83; -4.41 2.36 12.82; -4.38 2.35 15.01; -6.01 3.97 15.09; -4.42 -0.93 6.19; -6.00 0.71 6.00; -6.00 0.71 8.35; -4.42 -0.93 8.32; -4.42 -0.92 10.57; -6.00 0.71 10.60; -6.00 0.72 12.86; -4.41 -0.94 12.81; -4.49 -0.91 14.98; -5.99 0.75 15.25"}, "run_times": ["structure search with the learned potential PET-MAD and D3 (180 atoms): 528 s on 16 vCPUs (AMD EPYC).", "r²SCAN+rVV10 relaxation of the stack in our DFT code (180 atoms): 1,076 s on 16 vCPUs (Intel Xeon).", "r²SCAN+rVV10 gating of the stack with frozen ions in our DFT code, 2 runs (180 atoms): 709 to 819 s each on 32 vCPUs (AMD EPYC).", "r²SCAN+rVV10 gating of the stack with relaxed ions in our DFT code, 2 runs (180 atoms): 6,206 to 8,241 s each on 60 vCPUs (Intel Xeon).", "r²SCAN+rVV10 dielectric response of the bulk crystal in our DFT code (6 atoms): 47 s on 16 vCPUs (AMD EPYC)."]}